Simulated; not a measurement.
{"material": "amorphous Zr₈₇Hf₁₃ oxide", "family": "amorphous high-κ oxides", "design": {"base": "Zr", "second": "Hf", "second_percent": 13, "third": null, "third_percent": 0, "fourth": null, "fourth_percent": 0, "nitrogen": 0}, "nominal_atomic_percent": {"Hf": 4.33, "O": 66.67, "Zr": 29.0}, "method": "One cell of this glass, which learned potentials quenched from the melt and DFT then relaxed. One cell's values scatter about the glass's. Springs kept the hot anions from pairing. So fast a quench leaves more disorder than a real glass has, and the composition may really crystallise or unmix. VASP then calculated the cells in r²SCAN+rVV10 at one k-point, without spin. A cell counts as relaxed if no force is over 0.15 eV/Å. A learned potential proposes how the ions follow a strain or a field, and directions in which it slides are pinned. That can leave one cell's modulus a fifth too high. The moduli are Voigt's averages, an upper bound. Neighbours are counted within 1.32 times the cation's usual distance to its three nearest anions, and their means are over the cations. The mean bond length averages each kind of bond's median. The formation energy is from the elements' crystals and molecules, whose runs had their own cutoff and k-meshes, with no correction. The electrons' responses are plain r²SCAN's. The spectrum is of independent electrons on a finer mesh, with the empty bands raised by HSE06's shift. Tauc's line is fitted where α is 30,000 to 200,000 per cm, and no gap is given where it ends well below the cells' lowest transitions. The index is at 633 nm, from ε∞ in a finite field, with that spectrum's dispersion.", "check_against_measurements": {"summary": "Against measurements on dense films and bulk glasses of oxides and oxynitrides, this method's mean error, and its root-mean-square error in a change, were: density 1% low and 5% (45 cases); Young's modulus 18% low and 21% (29 cases); index 1% high and 3% (34 cases); dielectric constant κ 3% low and 37% (76 cases); Tauc gap 13% low and 23% (31 cases, and 1 with no value). Over amorphous materials of all sorts, they were 1% high and 2% for 50 bond lengths, and 1% high and 13% for 53 coordination numbers. No formation energy or thermal conductivity was compared.", "properties": {"density": {"bar": "met", "least_change_taken_as_resolved": "12%"}, "Young's modulus": {"bar": "missed, with an error in a change of 21% (23% among films), against a bar of 11% and 64% for predicting no change", "least_change_taken_as_resolved": "26%"}, "refractive index": {"bar": "missed, with an error in a change of 4.1% among films, against a bar of 3.5% and 19% for predicting no change", "least_change_taken_as_resolved": "7%"}, "dielectric constant κ": {"bar": "missed, with an error in a change of 37% (45% among films), against a bar of 15% and 90% for predicting no change", "least_change_taken_as_resolved": "57%"}, "Tauc gap": {"bar": "missed, with an error in a change of 23%, against a bar of 9% and 39% for predicting no change", "least_change_taken_as_resolved": "26%"}, "mean bond length": {"bar": "missed, with an error in a change of 2.7% among films, against a bar of 2% and 22% for predicting no change", "least_change_taken_as_resolved": "4%"}, "mean coordination number": {"bar": "missed, with an error in a change of 13% (15% among films), against a bar of 10% and 69% for predicting no change", "least_change_taken_as_resolved": "17%"}}}, "known_limit": "In the comparison with measurements, five of nine films with much La or Zr had a calculated κ of 1.6 to 1.8 times the measured one, though two of LaLuO₃ had a third too little. So a rise in κ that comes from adding either may not be real.", "atoms_in_the_cell": {"Hf": 4, "O": 66, "Zr": 29}, "density_g_per_cm3": 6.119, "youngs_modulus_gpa": 132.253, "mean_coordination": 6.727, "mean_bond_length_angstrom": 2.146, "formation_energy_ev_per_atom": -3.666, "static_dielectric_constant": 27.506, "refractive_index": 2.219, "tauc_gap_ev": 4.954, "bulk_modulus_gpa": 148.177, "shear_modulus_gpa": 48.938, "electronic_dielectric_constant": 4.75, "hse06_gap_between_levels_at_gamma_ev": 4.813, "failures": [], "structure_from_the_learned_potential": {"cubic_cell_side_angstrom": 10.628, "positions_angstrom": {"Hf": [[5.139, 2.804, 7.463], [8.425, 4.074, 7.887], [9.556, 2.021, 10.449], [4.322, 9.416, 9.89]], "O": [[3.985, 0.111, 5.016], [2.578, 6.474, 8.059], [6.776, 3.253, 8.416], [4.289, 3.071, 9.395], [2.028, 4.034, 10.273], [1.343, 7.71, 4.969], [6.644, 0.049, 4.037], [3.311, 0.573, 10.223], [5.523, 0.664, 8.583], [0.529, 1.369, 5.248], [3.537, 2.701, 4.825], [0.782, 6.803, 10.164], [3.15, 5.795, 5.535], [10.091, 8.527, 6.29], [1.241, 9.346, 0.608], [3.709, 8.242, 0.669], [3.472, 5.747, 0.997], [3.689, 2.309, 1.49], [8.566, 0.416, 7.501], [3.54, 8.931, 8.09], [9.066, 9.701, 2.761], [8.919, 1.364, 1.699], [10.585, 6.319, 7.479], [5.24, 6.093, 8.937], [6.045, 8.687, 9.106], [8.212, 4.795, 3.126], [0.965, 5.293, 2.035], [0.912, 1.457, 7.818], [8.157, 7.847, 4.801], [6.107, 3.619, 0.682], [5.892, 3.297, 3.588], [1.841, 9.81, 6.196], [3.432, 1.556, 7.341], [4.249, 8.324, 5.649], [5.83, 1.813, 5.874], [2.025, 3.773, 7.675], [5.09, 4.596, 6.56], [5.43, 6.367, 3.94], [7.955, 9.126, 0.28], [6.059, 8.621, 2.691], [8.613, 2.319, 3.96], [7.976, 5.924, 8.546], [1.131, 1.954, 2.564], [0.978, 1.733, 0.09], [7.513, 1.517, 10.177], [6.242, 1.402, 2.013], [8.577, 8.403, 8.627], [8.763, 2.791, 6.35], [9.996, 3.62, 9.044], [9.182, 3.818, 0.986], [6.08, 6.299, 0.793], [0.983, 9.966, 3.36], [9.305, 10.485, 5.063], [9.598, 0.066, 9.882], [8.874, 6.826, 0.372], [6.42, 7.212, 6.587], [0.547, 9.166, 8.484], [2.885, 7.499, 3.031], [0.761, 4.082, 5.032], [8.432, 5.263, 6.168], [3.061, 4.606, 3.211], [10.115, 6.125, 4.061], [5.75, 10.339, 0.381], [6.434, 9.883, 6.424], [3.571, 10.522, 2.675], [0.015, 7.635, 2.139]], "Zr": [[4.833, 7.101, 2.176], [4.5, 6.589, 7.037], [4.893, 1.405, 3.712], [5.389, 1.72, 0.058], [2.1, 0.391, 1.427], [7.696, 0.992, 5.717], [1.067, 5.24, 8.77], [8.58, 7.209, 6.88], [2.251, 2.193, 9.142], [9.581, 5.738, 1.867], [4.468, 10.32, 6.901], [10.108, 0.867, 3.408], [4.625, 4.56, 4.516], [10.547, 10.618, 6.847], [1.633, 5.828, 4.174], [10.046, 8.728, 10.229], [4.777, 4.895, 10.417], [1.831, 7.335, 1.153], [6.255, 8.485, 4.875], [2.676, 9.289, 4.32], [9.311, 4.161, 4.806], [7.253, 10.187, 1.952], [7.474, 10.318, 9.132], [1.415, 7.975, 7.175], [7.173, 7.161, 9.874], [10.01, 8.366, 4.076], [7.575, 3.078, 2.16], [2.124, 3.58, 1.672], [1.888, 2.544, 6.018]]}}, "structure_relaxed_by_dft": {"cubic_cell_side_angstrom": 10.621, "positions_angstrom": {"Hf": [[5.14, 2.798, 7.471], [8.406, 4.075, 7.889], [9.555, 2.007, 10.446], [4.31, 9.412, 9.881]], "O": [[3.968, 0.138, 5.007], [2.583, 6.461, 8.074], [6.751, 3.284, 8.456], [4.276, 3.069, 9.391], [2.03, 4.022, 10.272], [1.342, 7.713, 4.96], [6.616, 0.046, 4.017], [3.306, 0.578, 10.217], [5.517, 0.676, 8.572], [0.501, 1.374, 5.252], [3.526, 2.701, 4.814], [0.765, 6.785, 10.172], [3.156, 5.812, 5.54], [10.096, 8.526, 6.288], [1.262, 9.335, 0.606], [3.72, 8.223, 0.662], [3.465, 5.734, 0.989], [3.697, 2.293, 1.538], [8.554, 0.426, 7.486], [3.546, 8.908, 8.07], [9.066, 9.695, 2.745], [8.921, 1.362, 1.692], [10.59, 6.308, 7.465], [5.249, 6.112, 8.932], [6.038, 8.703, 9.092], [8.196, 4.797, 3.13], [0.969, 5.291, 2.048], [0.907, 1.446, 7.822], [8.162, 7.848, 4.801], [6.105, 3.62, 0.684], [5.883, 3.295, 3.583], [1.853, 9.82, 6.196], [3.427, 1.555, 7.338], [4.25, 8.339, 5.631], [5.824, 1.817, 5.882], [2.022, 3.764, 7.67], [5.082, 4.591, 6.567], [5.435, 6.362, 3.949], [7.941, 9.125, 0.27], [6.07, 8.602, 2.682], [8.597, 2.311, 3.956], [7.986, 5.926, 8.547], [1.126, 1.961, 2.576], [0.98, 1.734, 0.112], [7.513, 1.51, 10.168], [6.249, 1.406, 1.998], [8.574, 8.396, 8.621], [8.726, 2.796, 6.344], [9.977, 3.598, 9.038], [9.182, 3.817, 0.99], [6.076, 6.291, 0.791], [0.99, 9.97, 3.348], [9.292, 10.464, 5.052], [9.605, 0.06, 9.866], [8.858, 6.825, 0.375], [6.423, 7.213, 6.581], [0.55, 9.132, 8.491], [2.885, 7.491, 3.028], [0.758, 4.082, 5.042], [8.434, 5.264, 6.171], [3.068, 4.618, 3.215], [10.107, 6.128, 4.05], [5.719, 10.328, 0.394], [6.434, 9.884, 6.411], [3.577, 10.491, 2.661], [0.011, 7.639, 2.113]], "Zr": [[4.837, 7.091, 2.177], [4.507, 6.599, 7.041], [4.861, 1.409, 3.673], [5.401, 1.716, 0.044], [2.091, 0.385, 1.435], [7.681, 0.993, 5.688], [1.072, 5.233, 8.769], [8.587, 7.206, 6.875], [2.247, 2.179, 9.139], [9.57, 5.729, 1.863], [4.465, 10.322, 6.881], [10.099, 0.868, 3.406], [4.623, 4.556, 4.525], [10.531, 10.606, 6.845], [1.632, 5.818, 4.185], [10.041, 8.71, 10.244], [4.781, 4.891, 10.4], [1.845, 7.319, 1.15], [6.261, 8.473, 4.859], [2.685, 9.282, 4.313], [9.302, 4.157, 4.806], [7.251, 10.181, 1.941], [7.478, 10.311, 9.105], [1.429, 7.971, 7.172], [7.164, 7.17, 9.862], [10.012, 8.361, 4.063], [7.559, 3.081, 2.159], [2.124, 3.579, 1.68], [1.89, 2.531, 6.019]]}}, "run_times": ["melt and quench on the learned potential PET-MAD-S 1.6 (with VASP's single points, to correct its pressure), 6 runs (99 to 102 atoms): 3,865 to 6,672 s each on 4 vCPUs (Intel Xeon).", "r²SCAN+rVV10 relaxation in VASP, 6 runs (99 to 102 atoms): 321 to 577 s each on 16 vCPUs (AMD EPYC, Intel Xeon).", "r²SCAN response to a field in VASP, 4 runs (99 to 102 atoms): 943 to 1,736 s each on 16 vCPUs (AMD EPYC, Intel Xeon).", "r²SCAN+rVV10 force constants in VASP, 4 runs (99 to 102 atoms): 568 to 755 s each on 16 vCPUs (AMD EPYC).", "r²SCAN+rVV10 elastic constants in VASP, 6 runs (99 to 102 atoms): 739 to 1,211 s each on 16 vCPUs (AMD EPYC, Intel Xeon).", "HSE06 levels in VASP, 4 runs (99 to 102 atoms): 211 to 293 s each on 16 vCPUs (AMD EPYC, Intel Xeon).", "r²SCAN optical spectrum in VASP, 4 runs (99 to 102 atoms): 604 to 1,479 s each on 16 vCPUs (AMD EPYC)."]}